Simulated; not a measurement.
{"formula": "Pt2Ge5", "space_group": "C2/c", "property": "electric field gradients and quadrupole couplings", "method": {"name": "r²SCAN", "program": "dft", "known_error": "These runs use's own PAW data, which differ from the ground state's."}, "notes": ["The gradients are for atoms at rest. Vzz is the tensor's principal value of largest size. A coupling is the size of eQVzz/h, for the isotope's tabulated quadrupole moment Q (Stone, IAEA, INDC(NDS)-0833, 2021). A site's number counts its element's sites in the structure's order.", "Spin–orbit coupling is left out, which can move the gradients at and beside Pt. In our tests it moved some heavy elements' by next to nothing, and Bi's in Bi₂Se₃ by over half.", "We haven't compared a gradient at Pt with measurement, so the known error doesn't cover it."], "caution": "Some of these results are doubtful; see the notes after them.", "values": {"sites": {"Pt": {"Vzz_1e21_V_per_m2": -5.88, "asymmetry": 0.84, "Vzz_axis": "at 13° to its shortest bond (to Ge)"}, "Ge1": {"Vzz_1e21_V_per_m2": -4.13, "asymmetry": 0.19, "isotope": "73Ge", "quadrupole_coupling_size_MHz": 19.6, "highest_NQR_line_MHz": 3.25}, "Ge2": {"Vzz_1e21_V_per_m2": 11.2, "asymmetry": 0.41, "isotope": "73Ge", "quadrupole_coupling_size_MHz": 53.0, "highest_NQR_line_MHz": 8.71}, "Ge3": {"Vzz_1e21_V_per_m2": 7.99, "asymmetry": 0.64, "isotope": "73Ge", "quadrupole_coupling_size_MHz": 37.8, "highest_NQR_line_MHz": 6.09}}}, "structure": {"cell": {"a": 13.409, "b": 6.274, "c": 6.225, "beta": 108.28}, "sites": [["Pt", "8f", 0.1177, 0.2447, 0.1069], ["Ge", "4e", 0, 0.9496, 0.25], ["Ge", "8f", 0.0876, 0.3796, 0.4685], ["Ge", "8f", 0.1961, 0.1247, 0.7708]], "relaxed_in": "r²SCAN", "starting_structure": "a calculated one from the Alexandria database"}, "ground_state": {"method": "r²SCAN", "program": "dft", "energy_above_hull_meV_per_atom": 113, "magnetic_order": "none"}, "notes_on_the_results": {"notes": ["By Löwdin's projections in the DFT code, Pt's d orbitals hold 8.87 electrons, and dxy + dx²−y² − (dxz + dyz)/2 − dz² is +0.03, with z along the axis of Vzz. These counts move charge from anions to cations, so they compare only between sites with like neighbours, and to about 0.03 electron. A positive imbalance makes Vzz more positive, but uneven p orbitals, which aren't counted, often outweigh it.", "The gradient at Pt is what is left of large parts that cancel.", "At Ge1, Ge2 and Ge3, a coarser mesh of k-points may change the gradient by up to a quarter, or by 0.04 × 10²¹ V/m² where it is small.", "Where the asymmetry is near 1, Vzz's sign and axis say little."]}, "run_times": {"this_property": ["r²SCAN single point with electric field gradients (14 atoms, 720 k-points): 58 s on 16 vCPUs (Intel Xeon).", "r²SCAN single point with electric field gradients on a coarser k-mesh as a check (14 atoms, 384 k-points): 1.8 min on 4 vCPUs (Intel Xeon).", "r²SCAN single point (14 atoms, 384 k-points): 25 s on 16 vCPUs (AMD EPYC).", "Together these used 29 vCPU-minutes."]}}